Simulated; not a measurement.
{"formula": "C4H9NOS2", "space_group": "P-1", "property": "refractive index and optical absorption", "method": {"name": "r²SCAN+rVV10 by independent particles, moved to HSE06's gap, without excitons, local fields, phonons or spin–orbit coupling", "program": "dft", "known_error": "In our tests on three crystals of molecules or rare-gas atoms the refractive index was 6 to 9% too high, partly because their relaxed cells are denser than the measured ones."}, "notes": ["Local fields, which are strong in a molecule or a molecular ion, would lower the index most along its bonds, and can halve the birefringence, though they hardly changed a carbonate's.", "The onsets rest on HSE06's gap, which is too narrow in such crystals, and leave out excitons, which lower a real edge and so take back much of that error, or reverse it. In our two tests, that gap lay 0.3 and 0.4 eV above the measured edge of absorption.", "Coordinates of k are in the reciprocal axes of the conventional cell.", "The remaining notes are on the crystal's structure and ground state.", "In a crystal of molecules, the gap in r²SCAN+rVV10 was typically 35 to 45% narrower than by G₀W₀ in our tests."], "values": {"refractive_index_at_long_wavelengths": 1.73, "electronic_permittivity": 3.01, "refractive_index_at_589_nm": 1.76, "refractive_index_at_589_nm_by_polarisation": {"at 41° from c": 1.67, "at 38° from a": 1.76, "at 41° from b": 1.84}, "birefringence_at_long_wavelengths": 0.159, "birefringence_at_589_nm": 0.169, "abbe_number": 45, "onset_of_direct_absorption_at_1_per_μm_eV": 5.74, "onset_above_band_gap_eV": 0.07, "onset_of_direct_absorption_at_10_per_μm_eV": 6.16, "direct_absorption_at_589_nm_per_μm": 0, "efficiency_of_an_ideal_solar_cell_0.5_μm_thick_by_direct_absorption_percent": 0.0}, "structure": {"cell": {"a": 6.489, "b": 6.746, "c": 8.058, "alpha": 110.41, "beta": 94.05, "gamma": 94}, "sites": [["C", "2i", 0.0537, 0.4159, 0.2233], ["C", "2i", 0.1938, 0.2183, 0.4537], ["C", "2i", 0.2253, 0.3781, 0.1007], ["C", "2i", 0.4181, 0.0835, 0.2125], ["H", "2i", 0.0868, 0.5563, 0.845], ["H", "2i", 0.0983, 0.5563, 0.3423], ["H", "2i", 0.1366, 0.1699, 0.5592], ["H", "2i", 0.1797, 0.2429, 0.9773], ["H", "2i", 0.2556, 0.3853, 0.5094], ["H", "2i", 0.2595, 0.5208, 0.0684], ["H", "2i", 0.2922, 0.9949, 0.1097], ["H", "2i", 0.4067, 0.8479, 0.4477], ["H", "2i", 0.4431, 0.9999, 0.8127], ["O", "2i", 0.3008, 0.8741, 0.3648], ["N", "2i", 0.3635, 0.0922, 0.388], ["S", "2i", 0.0293, 0.8013, 0.7047], ["S", "2i", 0.4744, 0.342, 0.198]], "relaxed_in": "r²SCAN+rVV10", "starting_structure": "a measured one from the Crystallography Open Database"}, "ground_state": {"method": "r²SCAN+rVV10", "program": "dft", "energy_above_hull_meV_per_atom": 254, "magnetic_order": "none"}, "notes_on_the_results": {"notes": ["Every transition is moved up by 1.07 eV, which makes the least direct gap 5.71 eV, as in HSE06. The band gap in HSE06 is 5.67 eV, and without phonons nothing is absorbed between the two.", "The transition across r²SCAN+rVV10's least direct gap, at a point near k = (−0.24, 0.17, 0.15), is weak: its Kane energy 2|p|²/m is 0.15 eV, as a mean over polarisations. The first transition at that point whose mean Kane energy is 1 eV or more lies 1.81 eV higher.", "Some polarisation reaches 1 per μm at 5.71 eV, and at 5.93 eV all of them do, a spread of 0.22 eV. The first polarisation lies at 22° from a and the last at 45° from c, 78° apart.", "Up to 13 eV, the mean ε₂, smoothed by 0.1 eV, has peaks of 3.8 at 8.6 eV and 3.8 at 11.1 eV.", "The remaining notes are on the crystal's structure and ground state.", "Its volume ends 6% smaller than in the measured structure from which it began. The calculation leaves out thermal and zero-point expansion.", "The crystal's relaxation began in space group P1 with 34 atoms in the primitive cell, and ended within 0.03 Å of the higher symmetry of space group P-1."]}, "run_times": {"this_property": ["HSE06 single point with band energies (34 atoms, 18 k-points, bands at 11 k-points): 24 s on 16 vCPUs (AMD EPYC).", "r²SCAN+rVV10 single point with independent-particle optics (34 atoms, 72 k-points, 36-point k-mesh for the optics, 129 bands, k·p interpolation between the k-points): 34 s on 16 vCPUs (AMD EPYC).", "r²SCAN+rVV10 single point with independent-particle optics (34 atoms, 72 k-points, 1 k-point for the optics, 55 empty bands): 29 s on 16 vCPUs (AMD EPYC).", "Together these used 23 vCPU-minutes."]}}